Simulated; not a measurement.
{"formula": "Sc4PdGaAl2", "space_group": "R-3m", "property": "orbital make-up of the electronic states", "method": {"name": "r²SCAN, with Löwdin's projections of the states", "program": "our DFT code", "known_error": "In our tests on 61 crystals, our DFT code and VASP agreed within 0.05 eV on a centre and 1 point on a share nine times in ten, but another choice of orbitals often changes a share by 10 to 60% of itself, and typically moves a centre by 0.1 eV, or by 0.3 for an early metal's d and 0.7 for a metal's p."}, "notes": ["Our DFT code projects the states on free atoms' orbitals, made orthogonal by Löwdin's method, and our own script averages over energy, so counts and shares are approximate.", "A shell's centre is the mean energy of the middle 80% of its filled states, over all its element's atoms, and its marks are the means around their 10% and 90% points. Its count includes its share of the bonds, so a formally empty shell has one too.", "Energies are from the Fermi level, and states are counted down to −12 eV, or −17 for Sc 3d, Ga 4s, Ga 4p and Al 3p. A shell may have gaps between its marks, so its centre is a mean and needn't be a level. Weight in a distant band can pull a mark far out, and the centre too.", "Densities of states are of both spins, and are converged to about 5%, except beside narrow peaks and in dips. Those at the Fermi level are averaged over about 0.1 eV, so beside a steep edge they take in its tail.", "The rest of the states lies in shells that aren't named, such as most elements' outer s, or in no orbital, as between the atoms. Most metals' empty p shells aren't projected on, so their neighbours' counts and shares take in part of that weight.", "The d shell of Sc is wide enough to take in part of the neighbours' states, so its weight in the filled states and at the Fermi level can be too high."], "values": {"filled_shells": {"Sc 3d": {"electrons_per_atom": 1.9, "centre_eV": -2.01, "lower_mark_eV": -4.9, "upper_mark_eV": -0.3}, "Pd 4d": {"electrons_per_atom": 9.2, "centre_eV": -3.54, "lower_mark_eV": -4.1, "upper_mark_eV": -2.4}, "Ga 4s": {"electrons_per_atom": 1.2, "centre_eV": -6.82, "lower_mark_eV": -8.3, "upper_mark_eV": -3.8}, "Ga 4p": {"electrons_per_atom": 2.5, "centre_eV": -2.79, "lower_mark_eV": -5.9, "upper_mark_eV": -0.9}, "Al 3p": {"electrons_per_atom": 2.5, "centre_eV": -2.45, "lower_mark_eV": -5.2, "upper_mark_eV": -0.7}}, "states_at_the_fermi_level_per_eV_per_atom": 0.53, "mean_states_per_eV_per_atom_in_ranges_from_the_fermi_level": {"−1.5 to 0 eV": 0.51, "−0.3 to 0 eV": 0.47, "0 to 0.3 eV": 0.62, "0 to 1.5 eV": 1.07}, "shares_at_the_fermi_level_percent": {"Sc 3d": 64, "Al 3p": 12, "Pd 4d": 9, "Ga 4p": 5, "Ga 4s": 1, "the rest": 9}, "states_at_the_fermi_level_per_eV_per_atom_of_its_element": {"Sc 3d": 0.68, "Pd 4d": 0.4, "Ga 4s": 0.029, "Ga 4p": 0.23, "Al 3p": 0.26}}, "structure": {"cell": {"a": 4.747, "c": 23.27}, "sites": [["Sc", "6c", 0, 0, 0.1245], ["Sc", "6c", 0, 0, 0.3747], ["Pd", "3a", 0, 0, 0], ["Ga", "3b", 0, 0, 0.5], ["Al", "6c", 0, 0, 0.2515]], "relaxed_in": "r²SCAN", "starting_structure": "a calculated one from the Alexandria database"}, "ground_state": {"method": "r²SCAN", "program": "our DFT code", "energy_above_hull_meV_per_atom": 84, "magnetic_order": "none"}, "notes_on_the_results": {"notes": ["Within 1.5 eV of the Fermi level the density of states, per eV and atom and averaged over about 0.1 eV, is highest (1.45) at the upper end of that range. Within 1.5 eV of the Fermi level it is lowest (0.44) at −0.25 eV."]}, "run_times": {"this_property": ["Our DFT code, r²SCAN single point with density of states (8 atoms, 9×9×9 k-mesh, 16×16×16 k-mesh for the density of states): 21 s on 16 vCPUs (AMD EPYC)."]}}